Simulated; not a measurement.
{"formula": "CsAuI3", "space_group": "I4/mmm", "property": "the band gap in LAK, TASK, mTASK or HLE17, semilocal stand-ins for a hybrid", "method": {"name": "a meta-GGA made for gaps, starting from the crystal as relaxed in r²SCAN+rVV10", "program": "VASP 6.6.1", "settings": {"functional": "TASK"}, "run_in": "TASK", "in_general": "Each meta-GGA is self-consistent on the ground state's structure and magnetic order, without spin–orbit coupling. In our tests against measured gaps, mean errors for s–p semiconductors and wide-gap insulators were: TASK +0.1 and −0.5 eV, mTASK +0.4 and +0.5, LAK −0.2 and −2.4, HLE17 −0.3 and −1.7, and r²SCAN −0.6 and −2.5. All were low for oxides with empty d shells, and TASK averaged −0.7 in oxides and fluorides. VASP gives the levels, and our own scripts find the band edges. Any check in GPAW calls Libxc through a wrapper of our own for LAK and HLE17, and makes some of its PAW files afresh."}, "values": {"band_gap_in_TASK_in_eV": 0.62, "excess_of_the_least_direct_gap_over_the_band_gap_in_TASK_in_eV": 0.02}, "structure": {"cell": {"a": 8.216, "c": 11.992}, "sites": [["Cs", "4d", 0, 0.5, 0.25], ["Au", "2a", 0, 0, 0], ["Au", "2b", 0, 0, 0.5], ["I", "4e", 0, 0, 0.2183], ["I", "8h", 0.2689, 0.2689, 0]], "relaxed_in": "r²SCAN+rVV10", "starting_structure": "a measured one from the Crystallography Open Database"}, "notes_on_the_results": {"notes": ["Band gap in TASK, by VASP, on the structure that r²SCAN+rVV10 gave: 0.62 eV, indirect, from a point near k = (0.43, 0, 0.02) to a point near k = (0.49, 0, 0.08). At their nearest, the two edges' k-points lie 0.06 Å⁻¹ apart. The least direct gap is 0.65 eV, at a point near k = (0.46, 0, 0). Here k is in the reciprocal axes of the conventional cell.", "Band gap in r²SCAN+rVV10 itself, by our DFT code in the ground state: 0.54 eV, indirect, from a point near k = (0.41, 0, 0.03) to a point near k = (0.49, 0, 0.01)."]}, "run_times": {"this_calculation": ["VASP, TASK ground state and band-edge search (10 atoms, 75 k-points): 5.5 min on 16 vCPUs (AMD EPYC)."]}}